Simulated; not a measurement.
{"series": "Responses to fields and strains: Al0.75Sc0.25N with n La on cation sites, in a cell of 48 formula units, as a film at +2% strain", "what_changes": "the number n", "about": "These values are gathered from the members' own records, and the series may have further members that aren't given here. A pair of members is compared in the methods that have both. The methods disagree on it if two put it in opposite orders, each by more than any stated margin, and it's otherwise too close to tell if one is within that margin. Signs are counted likewise. A percentage is null where the mean size is within the margin. Agreement between methods doesn't show that they're right.", "quantities": [{"quantity": "the wurtzite phase's static permittivity along c", "methods_and_checks": ["DFT, for one domain at 0 K, from structures that the learned potential PET-MAD proposed. Each functional has its own relaxations. Against measurements, the static permittivity of stress-free cells in r²SCAN+rVV10 had errors of −35 to +15% (9 values) in AlN and its alloys."], "members": [{"member": "n = 0 (Al36Sc12N48)", "r²SCAN+rVV10": 13.39, "r²SCAN": 13.36, "PBEsol": 14.54, "LDA": 14.35}, {"member": "n = 4 (Al32Sc12La4N48)", "r²SCAN+rVV10": 16.0, "r²SCAN": 16.04, "PBEsol": 17.41, "LDA": 17.18}, {"member": "n = 8 (Al28Sc12La8N48)", "r²SCAN+rVV10": 17.1, "r²SCAN": 17.28, "PBEsol": 18.4, "LDA": 18.15}], "agreement": {"margin": 0.05, "all methods": {"on_each_member's_sign": {"agree": 3, "disagree": 0}, "on_each_pair's_order": {"agree": 3, "disagree": 0}}, "r²SCAN against r²SCAN+rVV10": {"on_each_member's_sign": {"agree": 3, "disagree": 0}, "on_each_pair's_order": {"agree": 3, "disagree": 0}, "mean_difference": 0.0633, "mean_absolute_difference_as_percent_of_the_mean_size": 0.5, "mean_absolute_difference_in_changes_between_members_as_percent_of_their_mean_size": 5.7}, "PBEsol against r²SCAN+rVV10": {"on_each_member's_sign": {"agree": 3, "disagree": 0}, "on_each_pair's_order": {"agree": 3, "disagree": 0}, "mean_difference": 1.29, "mean_absolute_difference_as_percent_of_the_mean_size": 8.3, "mean_absolute_difference_in_changes_between_members_as_percent_of_their_mean_size": 7.0}, "LDA against r²SCAN+rVV10": {"on_each_member's_sign": {"agree": 3, "disagree": 0}, "on_each_pair's_order": {"agree": 3, "disagree": 0}, "mean_difference": 1.06, "mean_absolute_difference_as_percent_of_the_mean_size": 6.9, "mean_absolute_difference_in_changes_between_members_as_percent_of_their_mean_size": 5.9}}}, {"quantity": "the wurtzite phase's e33, in C/m²", "methods_and_checks": ["DFT, for one domain at 0 K, from structures that the learned potential PET-MAD proposed. Each functional has its own relaxations. Against measurements, the constants e of stress-free cells in r²SCAN+rVV10 had errors of −13 to +24% (14 values) in AlN and its alloys."], "members": [{"member": "n = 0 (Al36Sc12N48)", "r²SCAN+rVV10": 2.88, "r²SCAN": 2.79, "PBEsol": 3.1, "LDA": 3.25}, {"member": "n = 4 (Al32Sc12La4N48)", "r²SCAN+rVV10": 2.76, "r²SCAN": 2.68, "PBEsol": 3.01, "LDA": 3.13}, {"member": "n = 8 (Al28Sc12La8N48)", "r²SCAN+rVV10": 2.52, "r²SCAN": 2.45, "PBEsol": 2.79, "LDA": 2.95}], "agreement": {"margin": 0.015, "all methods": {"on_each_member's_sign": {"agree": 3, "disagree": 0}, "on_each_pair's_order": {"agree": 3, "disagree": 0}}, "r²SCAN against r²SCAN+rVV10": {"on_each_member's_sign": {"agree": 3, "disagree": 0}, "on_each_pair's_order": {"agree": 3, "disagree": 0}, "mean_difference": -0.08, "mean_absolute_difference_as_percent_of_the_mean_size": 2.9, "mean_absolute_difference_in_changes_between_members_as_percent_of_their_mean_size": 5.6}, "PBEsol against r²SCAN+rVV10": {"on_each_member's_sign": {"agree": 3, "disagree": 0}, "on_each_pair's_order": {"agree": 3, "disagree": 0}, "mean_difference": 0.247, "mean_absolute_difference_as_percent_of_the_mean_size": 9.1, "mean_absolute_difference_in_changes_between_members_as_percent_of_their_mean_size": 13.9}, "LDA against r²SCAN+rVV10": {"on_each_member's_sign": {"agree": 3, "disagree": 0}, "on_each_pair's_order": {"agree": 3, "disagree": 0}, "mean_difference": 0.39, "mean_absolute_difference_as_percent_of_the_mean_size": 14.3, "mean_absolute_difference_in_changes_between_members_as_percent_of_their_mean_size": 16.7}}}, {"quantity": "the wurtzite phase's d33 with its plane clamped, in pm/V", "methods_and_checks": ["DFT, for one domain at 0 K, from structures that the learned potential PET-MAD proposed. Each functional has its own relaxations. Against measurements, the constants d of stress-free cells in r²SCAN+rVV10 had errors of −22 to +28% (9 values) in AlN and its alloys."], "members": [{"member": "n = 0 (Al36Sc12N48)", "r²SCAN+rVV10": 14.42, "r²SCAN": 13.79, "PBEsol": 17.95, "LDA": 18.39}, {"member": "n = 4 (Al32Sc12La4N48)", "r²SCAN+rVV10": 13.81, "r²SCAN": 13.38, "PBEsol": 17.12, "LDA": 17.16}, {"member": "n = 8 (Al28Sc12La8N48)", "r²SCAN+rVV10": 13.62, "r²SCAN": 13.2, "PBEsol": 17.28, "LDA": 17.95}], "agreement": {"margin": 0.05, "all methods": {"on_each_member's_sign": {"agree": 3, "disagree": 0}, "on_each_pair's_order": {"agree": 2, "disagree": 1}}, "r²SCAN against r²SCAN+rVV10": {"on_each_member's_sign": {"agree": 3, "disagree": 0}, "on_each_pair's_order": {"agree": 3, "disagree": 0}, "mean_difference": -0.493, "mean_absolute_difference_as_percent_of_the_mean_size": 3.5, "mean_absolute_difference_in_changes_between_members_as_percent_of_their_mean_size": 26.3}, "PBEsol against r²SCAN+rVV10": {"on_each_member's_sign": {"agree": 3, "disagree": 0}, "on_each_pair's_order": {"agree": 2, "disagree": 1}, "mean_difference": 3.5, "mean_absolute_difference_as_percent_of_the_mean_size": 25.1, "mean_absolute_difference_in_changes_between_members_as_percent_of_their_mean_size": 43.8}, "LDA against r²SCAN+rVV10": {"on_each_member's_sign": {"agree": 3, "disagree": 0}, "on_each_pair's_order": {"agree": 2, "disagree": 1}, "mean_difference": 3.88, "mean_absolute_difference_as_percent_of_the_mean_size": 27.8, "mean_absolute_difference_in_changes_between_members_as_percent_of_their_mean_size": 122.5}}}, {"quantity": "the wurtzite phase's thickness coupling kt², in %", "methods_and_checks": ["DFT, for one domain at 0 K, from structures that the learned potential PET-MAD proposed. Each functional has its own relaxations. Against measurements, the coupling of stress-free cells in r²SCAN+rVV10 had errors of −4 to +94% (7 values) in AlN and its alloys."], "members": [{"member": "n = 0 (Al36Sc12N48)", "r²SCAN+rVV10": 25.9, "r²SCAN": 24.5, "PBEsol": 30.2, "LDA": 32.0}, {"member": "n = 4 (Al32Sc12La4N48)", "r²SCAN+rVV10": 21.2, "r²SCAN": 20.2, "PBEsol": 25.0, "LDA": 26.1}, {"member": "n = 8 (Al28Sc12La8N48)", "r²SCAN+rVV10": 18.5, "r²SCAN": 17.4, "PBEsol": 22.8, "LDA": 24.8}], "agreement": {"margin": 0.15, "all methods": {"on_each_member's_sign": {"agree": 3, "disagree": 0}, "on_each_pair's_order": {"agree": 3, "disagree": 0}}, "r²SCAN against r²SCAN+rVV10": {"on_each_member's_sign": {"agree": 3, "disagree": 0}, "on_each_pair's_order": {"agree": 3, "disagree": 0}, "mean_difference": -1.17, "mean_absolute_difference_as_percent_of_the_mean_size": 5.3, "mean_absolute_difference_in_changes_between_members_as_percent_of_their_mean_size": 5.4}, "PBEsol against r²SCAN+rVV10": {"on_each_member's_sign": {"agree": 3, "disagree": 0}, "on_each_pair's_order": {"agree": 3, "disagree": 0}, "mean_difference": 4.13, "mean_absolute_difference_as_percent_of_the_mean_size": 18.9, "mean_absolute_difference_in_changes_between_members_as_percent_of_their_mean_size": 6.8}, "LDA against r²SCAN+rVV10": {"on_each_member's_sign": {"agree": 3, "disagree": 0}, "on_each_pair's_order": {"agree": 3, "disagree": 0}, "mean_difference": 5.77, "mean_absolute_difference_as_percent_of_the_mean_size": 26.4, "mean_absolute_difference_in_changes_between_members_as_percent_of_their_mean_size": 18.9}}}, {"quantity": "the wurtzite phase's C33, in GPa", "methods_and_checks": ["DFT, for one domain at 0 K, from structures that the learned potential PET-MAD proposed. Each functional has its own relaxations. Against measurements, the stiffness of stress-free cells in r²SCAN+rVV10 had errors of −16 to +14% (19 values) in AlN and its alloys."], "members": [{"member": "n = 0 (Al36Sc12N48)", "r²SCAN+rVV10": 200.0, "r²SCAN": 202.0, "PBEsol": 173.0, "LDA": 177.0}, {"member": "n = 4 (Al32Sc12La4N48)", "r²SCAN+rVV10": 200.0, "r²SCAN": 200.0, "PBEsol": 176.0, "LDA": 183.0}, {"member": "n = 8 (Al28Sc12La8N48)", "r²SCAN+rVV10": 185.0, "r²SCAN": 185.0, "PBEsol": 161.0, "LDA": 165.0}], "agreement": {"margin": 1.5, "all methods": {"on_each_member's_sign": {"agree": 3, "disagree": 0}, "on_each_pair's_order": {"agree": 2, "disagree": 1}}, "r²SCAN against r²SCAN+rVV10": {"on_each_member's_sign": {"agree": 3, "disagree": 0}, "on_each_pair's_order": {"agree": 2, "disagree": 0, "too_close_to_tell": 1}, "mean_difference": 0.667, "mean_absolute_difference_as_percent_of_the_mean_size": 0.3, "mean_absolute_difference_in_changes_between_members_as_percent_of_their_mean_size": 13.3}, "PBEsol against r²SCAN+rVV10": {"on_each_member's_sign": {"agree": 3, "disagree": 0}, "on_each_pair's_order": {"agree": 2, "disagree": 0, "too_close_to_tell": 1}, "mean_difference": -25.0, "mean_absolute_difference_as_percent_of_the_mean_size": 12.8, "mean_absolute_difference_in_changes_between_members_as_percent_of_their_mean_size": 20.0}, "LDA against r²SCAN+rVV10": {"on_each_member's_sign": {"agree": 3, "disagree": 0}, "on_each_pair's_order": {"agree": 2, "disagree": 0, "too_close_to_tell": 1}, "mean_difference": -20.0, "mean_absolute_difference_as_percent_of_the_mean_size": 10.3, "mean_absolute_difference_in_changes_between_members_as_percent_of_their_mean_size": 40.0}}}]}